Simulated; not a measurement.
{"formula": "CuZn3Se4", "space_group": "P-43m", "property": "relaxed structure and formation energy", "method": {"name": "r²SCAN", "program": "dft", "known_error": "On compounds other than oxides and halides in our tests, it missed measured formation enthalpies by 0.06 eV per atom and volumes by 1.6% on average. Its competing phases and elements may have used any of our builds. Put on one zero, their energies agreed within 0.13 meV per atom in nine of ten, but about one magnetic run in fifty ended in another state."}, "notes": ["A learned potential took the relaxation's first steps, and DFT finished it. No distortion of lower symmetry was looked for, except any that an order of spins or orbitals brings, so the crystal may be unstable against one.", "The hull is built from a list of measured and predicted phases of these elements, in the same method. Most of those were relaxed by a learned potential and then loosely by DFT, which in a few left the potential's cell as it was.", "In our tests the cohesive energies of 22 transition metals missed by 0.4 eV per atom on average, and a compound carries its elements' errors in proportion.", "The states at the Fermi level are averaged over about 0.1 eV.", "The formation energy is relative to fcc Cu, hcp Zn and trigonal Se.", "Our list of phases has no other structure of this formula, so none was compared."], "caution": "Some of these results are doubtful; see the notes after them.", "structure": {"cell": {"a": 5.61}, "sites": [["Cu", "1a", 0, 0, 0], ["Zn", "3c", 0, 0.5, 0.5], ["Se", "4e", 0.2462, 0.2462, 0.2462]], "relaxed_in": "r²SCAN", "before_relaxation": {"source": "a calculated one from the Alexandria database", "space_group": "P-43m", "cell": {"a": 5.683}, "sites": [["Cu", "1a", 0, 0, 0], ["Zn", "3c", 0, 0.5, 0.5], ["Se", "4e", 0.2456, 0.2456, 0.2456]]}}, "values": {"formation_energy_eV_per_atom": -0.64, "energy_above_hull_meV_per_atom": 49, "cohesive_energy_eV_per_atom": 2.94, "band_gap_eV": 0.0, "states_at_fermi_level_per_eV_per_atom": 0.49, "unenhanced_sommerfeld_coefficient_mJ_per_K2_per_mol_of_atoms": 1.16, "density_g_per_cm3": 5.41, "volume_Å3_per_atom": 22.08, "magnetic_order": "antiferromagnetic", "kind_of_order_is_decided_in_this_method": false, "net_moment_μB_per_formula_unit": 0.0, "dimensions_of_bonding": 3, "is_polar": false, "nearest_neighbours_Å": {"Cu–Se": 2.39, "Zn–Se": 2.44}, "neighbours": {"Cu": "4 Se at 2.39 Å [CuSe₄ tetrahedron]", "Zn": "4 Se at 2.44 Å [ZnSe₄ tetrahedron]", "Se": "1 Cu at 2.39 Å and 3 Zn at 2.44 Å"}, "shortest_distances_of_other_pairs_Å": {"Cu–Zn": 3.97, "Zn–Zn": 3.97}, "lowest_mixture_of_other_formulas": [{"formula": "ZnSe", "space_group": "F-43m", "share_of_atoms": 0.75, "formation_energy_eV_per_atom": -0.851, "structure_is_from": "the Materials Project"}, {"formula": "CuSe", "space_group": "P-3m1", "share_of_atoms": 0.25, "formation_energy_eV_per_atom": -0.203, "structure_is_from": "our own calculations"}], "energy_above_that_mixture_meV_per_atom": 49}, "notes_on_the_results": {"notes": ["Through its 4 Se, Cu shares corners with 12 Zn. Through its 4 Se, Zn shares corners with 4 Cu and 8 Zn (Zn–Se–Zn 109°).", "The relaxed crystal is itself among the listed phases, one from Alexandria.", "The magnetic order is undecided, since the lowest states are too close to rank with confidence. Only some starts reach its moments, and DFT often gives such a metal moments that the real one lacks, so this one's may not be real."]}, "run_times": {"relaxation_and_ground_state": ["The learned potential PET-MAD, first guess at the structure, which DFT may not use (8 atoms): 12 s on 4 vCPUs (AMD EPYC).", "r²SCAN single point, 10 runs: from 9 s (8 atoms, 256 k-points, light settings) to 40 s (8 atoms, 500 k-points, spin-polarised) on 4 vCPUs (Intel Xeon), summing to 3.5 min.", "r²SCAN single point, 3 runs (16 atoms, spin-polarised): from 7 s (128 k-points, light settings) to 45 s (7×7×7 k-mesh) on 16 vCPUs, summing to 62 s.", "r²SCAN relaxation (8 atoms, 256 k-points, 4 steps): 24 s on 4 vCPUs (Intel Xeon).", "r²SCAN single point with band energies (16 atoms, 7×7×7 k-mesh, bands at 47 k-points, spin-polarised): 71 s on 16 vCPUs (Intel Xeon).", "Together these used 52 vCPU-minutes."]}}